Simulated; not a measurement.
{"formula": "CaZn", "space_group": "Cmcm", "property": "shifts of the vibrations at Γ with pressure", "method": {"name": "harmonic modes at Γ, from force constants by perturbation theory in r²SCAN, in cells with 2% less and more volume, with the shape and atoms relaxed", "program": "The DFT code, with our own scripts for the modes and their slopes", "known_error": "In our only test on a metal, Sb, the slope was nearly twice the measured one, while in 14 insulators without moments, half of 62 measured slopes, all under 10 cm⁻¹ per GPa, were met within 0.4."}, "notes": ["A Grüneisen parameter is −d ln ν/d ln V, and a slope is that times the frequency over the bulk modulus, both at zero pressure and 0 K.", "In our tests, two codes' Grüneisen parameters differed by up to 0.15 for lines above 170 cm⁻¹, and mostly by up to 0.4 for those from 90 to 150, and none under 90 was compared. For a line near 90 cm⁻¹ that pressure softens fast, they were −5.9 and −4.4.", "In our tests on 20 non-magnetic metals in r²SCAN, 1.5 times the k-points along each axis changed the highest line's Grüneisen parameter by 3% or less in 18, and by 10 and 14% in the other two.", "The k-points can move a metal's low modes far: in our tests a denser mesh raised one by half in one metal, and made a large imaginary one real in another."], "caution": "Some of these results are doubtful; see the notes after them.", "structure": {"cell": {"a": 4.216, "b": 11.246, "c": 4.411}, "sites": [["Ca", "4c", 0, 0.1453, 0.25], ["Zn", "4c", 0, 0.4391, 0.25]], "relaxed_in": "r²SCAN", "starting_structure": "a calculated one from the Materials Project"}, "values": {"highest_mode_slope_cm-1_per_GPa": 7.6, "highest_mode_gruneisen_parameter": 1.41, "least_gruneisen_parameter_of_modes_from_50_cm-1": 0.8, "modes": [{"frequency_cm-1": 109, "symmetry": "B1g", "allowed_in": "Raman", "gruneisen_parameter": 1.0, "slope_cm-1_per_GPa": 3.2, "kinetic_energy_and_motion": "Zn 100%"}, {"frequency_cm-1": 120, "symmetry": "Ag", "allowed_in": "Raman", "gruneisen_parameter": 1.0, "slope_cm-1_per_GPa": 3.4, "kinetic_energy_and_motion": "Zn 95%"}, {"frequency_cm-1": 130, "symmetry": "B3g", "allowed_in": "Raman", "gruneisen_parameter": 0.8, "slope_cm-1_per_GPa": 2.9, "kinetic_energy_and_motion": "Zn 54%, Ca 46%"}, {"frequency_cm-1": 133, "symmetry": "B1u", "allowed_in": "infrared", "gruneisen_parameter": 1.6, "slope_cm-1_per_GPa": 6.2, "kinetic_energy_and_motion": "Ca 62%, Zn 38%"}, {"frequency_cm-1": 139, "symmetry": "B2u", "allowed_in": "infrared", "gruneisen_parameter": 1.9, "slope_cm-1_per_GPa": 7.7, "kinetic_energy_and_motion": "Ca 62%, Zn 38%"}, {"frequency_cm-1": 155, "symmetry": "B3u", "allowed_in": "infrared", "gruneisen_parameter": 1.6, "slope_cm-1_per_GPa": 7.0, "kinetic_energy_and_motion": "Ca 62%, Zn 38%"}, {"frequency_cm-1": 158, "symmetry": "B1g", "allowed_in": "Raman", "gruneisen_parameter": 1.3, "slope_cm-1_per_GPa": 5.9, "kinetic_energy_and_motion": "Ca 100%"}, {"frequency_cm-1": 175, "symmetry": "Ag", "allowed_in": "Raman", "gruneisen_parameter": 1.49, "slope_cm-1_per_GPa": 7.6, "kinetic_energy_and_motion": "Ca 95%"}, {"frequency_cm-1": 185, "symmetry": "B3g", "allowed_in": "Raman", "gruneisen_parameter": 1.41, "slope_cm-1_per_GPa": 7.6, "kinetic_energy_and_motion": "Ca 54%, Zn 46%"}], "bulk_modulus_GPa": 34, "percent_change_of_axes_for_1_percent_of_volume": {"a": 0.49, "b": 0.32, "c": 0.2}}, "ground_state": {"method": "r²SCAN", "program": "dft", "energy_above_hull_meV_per_atom": 0, "magnetic_order": "none"}, "notes_on_the_results": {"notes": ["If it's really a metal, free electrons largely hide the infrared lines.", "A separate calculation of its harmonic spectrum, by frozen waves, found no imaginary mode at its own wavevectors."]}, "run_times": {"this_property": ["r²SCAN relaxation in a fixed cell, 8 runs (4 atoms, 2,112 k-points): from 10 s (1 step) to 19 s (3 steps) on 16 vCPUs (AMD EPYC), summing to 1.8 min.", "r²SCAN DFPT Γ-point phonons with their ground state, 3 runs (4 atoms, 1,944 k-points): 3.5 to 3.9 min each on 16 vCPUs (AMD EPYC), summing to 11 min.", "Together these used 3.5 vCPU-hours."]}}